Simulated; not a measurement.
{"formula": "TbO(OH)", "space_group": "P2_1/m", "property": "refractive index and optical absorption", "method": {"name": "r²SCAN by independent particles, moved to HSE06's gap, without excitons, local fields, phonons or spin–orbit coupling", "program": "our DFT code"}, "notes": ["The 4f electrons of Tb are held in the core, so every transition from or to them is missing, and the real crystal can absorb light below these onsets.", "The remaining notes are on the crystal's structure and ground state.", "Tb is calculated as trivalent, with its 4f electrons held in the core, so their moment and levels are left out. Its PAW file is pslibrary's, regenerated with an added f projector that was set by agreement with VASP.", "The gap in r²SCAN is usually too narrow, but the 4f levels that are left out, above all Pr's and Tb's, can really lie inside a wide gap, and make the real one narrower still."], "structure": {"cell": {"a": 4.314, "b": 3.661, "c": 6.001, "beta": 108.97}, "sites": [["Tb", "2e", 0.1668, 0.25, 0.3104], ["O", "2e", 0.7345, 0.25, 0.4508], ["O", "2e", 0.7489, 0.25, 0.9382], ["H", "2e", 0.5196, 0.25, 0.9221]], "relaxed_in": "r²SCAN", "starting_structure": "a calculated one from the Materials Project"}, "values": {"refractive_index_at_long_wavelengths": 1.84, "electronic_permittivity": 3.39, "refractive_index_at_589_nm": 1.86, "refractive_index_at_589_nm_by_polarisation": {"perpendicular to the ab plane": 1.83, "along b": 1.88, "along a": 1.88}, "birefringence_at_long_wavelengths": 0.05, "birefringence_at_589_nm": 0.052, "abbe_number": 51, "onset_of_direct_absorption_at_1_per_μm_eV": 6.15, "onset_above_band_gap_eV": 0.54, "onset_of_direct_absorption_at_10_per_μm_eV": 6.51, "direct_absorption_at_589_nm_per_μm": 0, "efficiency_of_an_ideal_solar_cell_0.5_μm_thick_by_direct_absorption_percent": 0.0}, "ground_state": {"method": "r²SCAN", "program": "our DFT code", "energy_above_hull_meV_per_atom": 0, "magnetic_order_without_4f_moments": "none"}, "notes_on_the_results": {"notes": ["Every transition is moved up by 1.00 eV, which makes the least direct gap 5.69 eV, as in HSE06. The band gap in HSE06 is 5.61 eV, and without phonons nothing is absorbed between the two.", "The transition across r²SCAN's least direct gap, at Γ, is weak: its Kane energy 2|p|²/m is 0.71 eV, as a mean over polarisations. The first transition at that point whose mean Kane energy is 1 eV or more lies 0.47 eV higher.", "Direct absorption that is under 1 per μm, but can still matter in a thick piece, begins at the least direct gap of 5.69 eV.", "Some polarisation reaches 1 per μm at 5.75 eV, and at 6.43 eV all of them do, a spread of 0.68 eV. The first polarisation lies along a and the last nearly perpendicular to the ab plane, 83° apart. In between, the strongest absorption falls back to 1.7 per μm, at 6.17 eV.", "Up to 13 eV, the mean ε₂, smoothed, has peaks of 4.7 at 9.6 eV and 6.1 at 11.9 eV.", "The onsets share the error of HSE06's gap. In our tests on crystals other than halides to which it gave 4 to 6 eV, HSE06 missed 14 measured band gaps by 0.4 eV on average, nearly always too narrow, and 28 edges of absorption by as much, either way."], "on_the_method": {"known_error": "We have no test with 4f electrons held in the core, and in our tests on 54 other crystals with direct gaps over 1.2 eV, it missed the refractive index measured below the gap by 3% on average."}}, "run_times": {"this_property": ["Our DFT code, HSE06 single point with band energies (8 atoms, 75 k-points, bands at 3 k-points): 24 s on 16 vCPUs (AMD EPYC).", "Our DFT code, r²SCAN single point with independent-particle optics, 2 runs (8 atoms, 200 k-points): 8 s (1 k-point for the optics, 25 empty bands) and 78 s (32 empty bands) on 4 vCPUs (AMD EPYC).", "Together these used 12 vCPU-minutes."]}}